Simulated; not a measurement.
{"formula": "AlAs", "space_group": "F-43m", "property": "a dopant's or impurity's charge states, levels and formation energy", "of": {"defect": "interstitial Pd"}, "series": ["Guests between the atoms in AlAs (F-43m)", "Pd between the atoms in different crystals"], "results": {"r²SCAN": {"method": {"name": "r²SCAN supercell at one k-point, searched from several starting structures in PBEsol, corrected for its size, and set against HSE06's band edges, with the energies of the states that are stable or nearly so from a larger supercell of 128 atoms", "program": "VASP 6.6.1 for the supercells and the alignment of the band edges, and our DFT code for the host's permittivities, gap in HSE06 and competing phases, with our own scripts for the search, the relaxations and the size correction", "known_error": "As it's run here, against 10 measured levels of interstitials (all in Si or Ge), this method was 0.08 eV off on average, or 7% of the gap (18% at worst), where guessing mid-gap is 27% off. Any that it didn't find in the gap (2) count as at its edge. That passed our mark. As it's run here, against 33 measured levels of 4d and 5d metals on a site (21 in Si or Ge), this method was 0.18 eV off on average, or 14% of the gap (35% at worst), and mostly too high, where guessing mid-gap is 26% off. Any that it didn't find in the gap (5) count as at its edge. That passed our mark. The tests of the method as it's run here weren't blind: the calculation, and our rules for which values count, were refined after results on those cases had been seen, though nothing was fitted to them. Formation energies were checked only for 8 interstitial 3d metals in Si, and were 0.43 eV (16%) from measured ones on average, and mostly too low.", "formation_energies": "They are VASP's, all lowered by 0.02 eV, which is our DFT code's difference from it on single points at a charge of 0, each with its own elements. That is because VASP's PAW files here are lighter."}, "values": {"host_band_gap_in_HSE06_eV": 2.09, "stable_charges": [1, 0], "further_charges_may_be_stable": true, "transition_levels": [{"charges": "+1/0", "above_valence_band_eV": 0.35, "below_conduction_band_eV": 1.74}], "formation_energy_with_fermi_level_at_valence_band_top_eV": {"+3": 2.12, "+2": 1.4, "+1": 1.31, "0": 1.66}, "formation_energy_with_fermi_level_in_mid_gap_eV": 1.66, "growth_for_these_energies": {"favours_the_defect": "most", "chemical_potentials_from_elements_at_0_K_eV": {"Pd": -0.75}, "in_equilibrium_with": ["solid PdAs₂ from the Materials Project", "solid PdAl from the Materials Project"]}, "unpaired_electrons": {"+1": 1, "0": 0}, "capture_of_a_carrier": {"charge_before": 1, "captures": "electron", "zero_phonon_line_eV": 1.74, "relaxation_energy_eV": 0.31, "mean_phonon_energy_meV": null, "huang_rhys_factor": null, "classical_barrier_to_nonradiative_capture_eV": null, "emission_peak_if_radiative_eV": 1.43, "emission_width_at_300_K_eV": null}}, "bader_charges": {"method": "Bader's partition of r²SCAN's density in our DFT code, on VASP's structures and spins, in units of e. They are usually much smaller than formal charges.", "by_the_cell's_charge": {"+1": {"guest": -0.49, "nearest_neighbours": [{"element": "Al", "count": 4, "mean_charge": 2.11, "in_the_perfect_crystal": 2.11}, {"element": "As", "count": 6, "mean_charge": -1.93, "in_the_perfect_crystal": -2.11}]}, "0": {"guest": -0.64, "nearest_neighbours": [{"element": "Al", "count": 5, "mean_charge": 2.11, "in_the_perfect_crystal": 2.11}, {"element": "As", "count": 4, "mean_charge": -1.97, "in_the_perfect_crystal": -2.11}]}}}, "second_code": {"method": "Our DFT code repeated the stable states in r²SCAN as single points on VASP's structures and spins, with its own PAW files and its own energies of the elements. It then searched each for a lower electronic state, with the spin free and the atoms held. The structures, the band edges, any change in a larger supercell and any hydrogen-like estimate are taken from the first calculation, so those aren't checked.", "levels_above_valence_band": {"(+1/0)": {"VASP_eV": 0.35, "dft_eV": 0.34, "difference_as_percent_of_the_gap": -0.3}}, "formation_energy_from_the_elements_in_mid_gap": {"VASP_eV": 0.93, "dft_eV": 0.91, "difference_as_percent": -1.9}, "search_by_charge": {"+1": "It found no state more than 0.05 eV lower.", "0": "It found no state more than 0.05 eV lower."}}, "g0w0": {"method": "Our DFT code ran G₀W₀ from r²SCAN, without spin–orbit coupling, on the host's own cell, with a k-mesh of 4×4×4, and on the defect's closed shells, with the supercell's 54 sites and one k-point. A closed shell's quasiparticle gives the level with the atoms held, and our own code corrects that for the cell's size, taking its charge as a point. VASP's energy of the relaxation that follows is added where an electron leaves, and subtracted where one arrives. A level that takes several electrons at once is the mean of its steps. These levels weren't converged in the cell's size or checked against measurements, and a d or f level can depend strongly on the functional from which G₀W₀ starts.", "host's_gap_eV": 2.4, "levels": {"(+1/0)": {"r²SCAN's_level_as_percent_of_HSE06's_gap": 17, "G₀W₀'s_level_above_its_valence_band_eV": 0.26, "as_percent_of_its_gap": 11, "steps": [{"from_charge": 0, "to_charge": 1, "G₀W₀'s_level_with_the_atoms_held_eV": 0.07, "r²SCAN's_relaxation_energy_eV": 0.21, "change_in_a_larger_supercell_eV": -0.01}]}}}}, "HSE06": {"method": {"name": "HSE06 supercell at one k-point, with the atoms relaxed from where r²SCAN left them after a search in PBEsol, and corrected for its size, with r²SCAN's changes of energy in a larger supercell of 128 atoms", "program": "Our DFT code, after the semilocal runs in VASP 6.6.1, with our own scripts for the search, the relaxations and the size correction", "known_error": "As it's run here, against 9 measured levels of interstitials (all in Si or Ge), this method was 0.13 eV off on average, or 12% of the gap (28% at worst), where guessing mid-gap is 26% off. Any that it didn't find in the gap (2) count as at its edge. That missed our pass mark, since it lacked over a fifth of the levels. It gave no value for 1 more. As it's run here, against 33 measured levels of 4d and 5d metals on a site (21 in Si or Ge), this method was 0.12 eV off on average, or 10% of the gap (32% at worst), and mostly too high, where guessing mid-gap is 26% off. Any that it didn't find in the gap (6) count as at its edge. That passed our mark. The tests of the method as it's run here weren't blind: the calculation, and our rules for which values count, were refined after results on those cases had been seen, though nothing was fitted to them."}, "values": {"host_band_gap_eV": 2.09, "stable_charges": [1, 0], "further_charges_may_be_stable": true, "transition_levels": [{"charges": "+1/0", "above_valence_band_eV": 0.24, "below_conduction_band_eV": 1.85}], "capture_of_a_carrier": {"charge_before": 1, "captures": "electron", "zero_phonon_line_eV": 1.85, "relaxation_energy_eV": 0.32, "mean_phonon_energy_meV": null, "huang_rhys_factor": null, "classical_barrier_to_nonradiative_capture_eV": null, "emission_peak_if_radiative_eV": 1.53, "emission_width_at_300_K_eV": null}}}, "DD-RSH-CAM": {"method": {"name": "DD-RSH-CAM supercell at one k-point, with the atoms relaxed from where r²SCAN left them after a search in PBEsol, and corrected for its size, with r²SCAN's changes of energy in a larger supercell of 128 atoms", "program": "Our DFT code, after the semilocal runs in VASP 6.6.1, with our own scripts for the search, the relaxations and the size correction", "known_error": "As it's run here, against 9 measured levels of interstitials (all in Si or Ge), this method was 0.23 eV off on average, or 20% of the gap (54% at worst), and mostly too high, where guessing mid-gap is 26% off. Any that it didn't find in the gap (2) count as at its edge. That missed our pass mark, since it lacked over a fifth of the levels. It gave no value for 1 more. As it's run here, against 31 measured levels of 4d and 5d metals on a site (21 in Si or Ge), this method was 0.17 eV off on average, or 13% of the gap (32% at worst), and mostly too high, where guessing mid-gap is 25% off. Any that it didn't find in the gap (6) count as at its edge. That passed our mark. It gave no value for 2 more. The tests of the method as it's run here weren't blind: the calculation, and our rules for which values count, were refined after results on those cases had been seen, though nothing was fitted to them."}, "values": {"host_band_gap_eV": 2.23, "stable_charges": [1, 0], "further_charges_may_be_stable": true, "transition_levels": [{"charges": "+1/0", "above_valence_band_eV": 0.38, "below_conduction_band_eV": 1.85}], "capture_of_a_carrier": {"charge_before": 1, "captures": "electron", "zero_phonon_line_eV": 1.85, "relaxation_energy_eV": 0.25, "mean_phonon_energy_meV": null, "huang_rhys_factor": null, "classical_barrier_to_nonradiative_capture_eV": null, "emission_peak_if_radiative_eV": 1.61, "emission_width_at_300_K_eV": null}}}}, "agreement": "The functionals r²SCAN, HSE06 and DD-RSH-CAM agree that this defect can turn positive (a donor level), and that it is stable at a charge of +1 and 0. A level counts here however deep it is, and needn't dope the crystal. Further charges may be stable in each. The one level that can be compared is (+1/0): r²SCAN, HSE06 and DD-RSH-CAM put it 17%, 11% and 17% of the way up their gaps, and differ by 6% of the gap. These results aren't independent: the hybrids start from r²SCAN's structures and spins, or from each other's, and try no other charge, and r²SCAN takes HSE06's band edges.", "formation_energy_from_the_elements_in_mid_gap": {"about": "The guest comes from its element at 0 K, and any atom that it replaces returns to its own, so no compound limits their chemical potentials. The Fermi level is in the middle of HSE06's gap, and each method has its own lowest charge there. The elements have r²SCAN's structures and magnetic orders in each method, but for weak moments and moves worth under 0.05 eV, and any change that r²SCAN found in a larger supercell is added in each. Unless it's noted otherwise, the r²SCAN and rev-vdW-DF2 values are VASP's, shifted by our DFT code's difference from it on single points in r²SCAN. The HSE06 value comes from the same code and supercells as its levels, with no dispersion forces. The rev-vdW-DF2 value comes from single points in VASP on r²SCAN's structures and spins, at each charge within 0.5 eV of the lowest in r²SCAN. HSE06's and rev-vdW-DF2's formation energies haven't been checked against measurements. HSE06's value rests on elemental Pd, and a hybrid is poorly suited to a metal with partly filled d bands.", "r²SCAN": {"program": "VASP, shifted towards our DFT code", "charge": 0, "energy_eV": 0.91}, "HSE06": {"program": "our DFT code", "charge": 0, "energy_eV": 0.46, "by_charge_with_fermi_level_at_valence_band_top_eV": {"+1": 0.22, "0": 0.46}}, "rev-vdW-DF2": {"program": "VASP, shifted towards our DFT code", "charge": 0, "energy_eV": 0.88}, "agreement": {"on_the_sign": "they agree", "spread_eV": 0.45, "spread_as_percent_of_the_mean_size": 60}}, "explaining_quantities": {"about": "These are for the first supercell, and the charges that came out stable, except those whose energy is only an estimate. Each functional relaxes from the last one's structure, and stops once it's predicted to gain under 8 meV more (16 in r²SCAN, after its first step), so distances may be a few hundredths of an Å off its own minimum, or still the last one's. One k-point can split bonds that should be equal, by as much as 6% for a soft centre in a narrow gap, and so a splitting of that size doesn't show a real distortion. A guest's move off its site may be false too. Orbitals are Kohn–Sham ones at the supercell's one k-point, which misses the band edges, and count from that functional's own valence-band top with no correction for the cell's charge, so they aren't transition levels. The nearest atoms needn't all be bonded.", "host_band_edges_on_r²SCAN's_structure_with_the_mean_potentials_aligned": {"r²SCAN": {"valence_band_top_eV": 0.0, "conduction_band_bottom_eV": 1.81}, "HSE06": {"valence_band_top_eV": -0.24, "conduction_band_bottom_eV": 1.85}}, "host_static_permittivity_in_r²SCAN_principal_values": [10.2, 10.2, 10.2], "r²SCAN": {"moments_and_shares": "within VASP's atomic spheres", "by_charge": {"+1": {"no_atom_moved_in_this_functional": true, "nearest_atoms_Å": {"Al": [2.54, 2.54, 2.58, 2.58], "As": [2.78, 2.78, 2.8, 2.8, 2.93, 3.06]}, "largest_move_of_a_host_atom_Å": 0.16, "the_cell's_moment_μB": 1, "moment_on_the_guest_μB": 0.33, "highest_filled_orbital": {"eV": 0.03, "percent_on_the_guest": 26}, "lowest_empty_orbital": {"eV": 0.41, "percent_on_the_guest": 48}}, "0": {"no_atom_moved_in_this_functional": true, "nearest_atoms_Å": {"As": [2.53, 2.54, 2.58, 2.75], "Al": [2.56, 2.66, 2.7, 2.98, 3.02, 3.13]}, "largest_move_of_a_host_atom_Å": 0.21, "the_cell's_moment_μB": 0, "highest_filled_orbital": {"eV": 0.11, "percent_on_the_guest": 23}, "lowest_empty_orbital": {"eV": 2.3, "percent_on_the_guest": 12}}}}, "HSE06": {"moments_and_shares": "Hirshfeld's and Voronoi's, in our DFT code", "by_charge": {"+1": {"nearest_atoms_Å": {"Al": [2.54, 2.54, 2.59, 2.59], "As": [2.78, 2.78, 2.8, 2.8, 2.93, 3.05]}, "largest_move_of_a_host_atom_Å": 0.15, "the_cell's_moment_μB": 1, "moment_on_the_guest_μB": 0.37, "highest_filled_orbital": {"eV": -0.07, "percent_on_the_guest": 8}, "lowest_empty_orbital": {"eV": 0.83, "percent_on_the_guest": 33}}, "0": {"nearest_atoms_Å": {"As": [2.51, 2.52, 2.57, 2.76], "Al": [2.57, 2.67, 2.71, 3.0, 3.03, 3.14]}, "largest_move_of_a_host_atom_Å": 0.19, "the_cell's_moment_μB": 0, "highest_filled_orbital": {"eV": 0.03, "percent_on_the_guest": 10}, "lowest_empty_orbital": {"eV": 2.62, "percent_on_the_guest": 3}}}}, "DD-RSH-CAM": {"moments_and_shares": "Hirshfeld's and Voronoi's, in our DFT code", "by_charge": {"+1": {"nearest_atoms_Å": {"Al": [2.55, 2.55, 2.6, 2.59], "As": [2.78, 2.78, 2.8, 2.8, 2.93, 3.04]}, "largest_move_of_a_host_atom_Å": 0.15, "the_cell's_moment_μB": 1, "moment_on_the_guest_μB": 0.43, "highest_filled_orbital": {"eV": -0.13, "percent_on_the_guest": 4}, "lowest_empty_orbital": {"eV": 1.18, "percent_on_the_guest": 37}}, "0": {"nearest_atoms_Å": {"As": [2.51, 2.52, 2.57, 2.76], "Al": [2.57, 2.67, 2.71, 3.0, 3.03]}, "largest_move_of_a_host_atom_Å": 0.19, "the_cell's_moment_μB": 0, "highest_filled_orbital": {"eV": 0.0, "percent_on_the_guest": 7}, "lowest_empty_orbital": {"eV": 2.77, "percent_on_the_guest": 3}}}}}, "structure": {"host": {"relaxed_in": "r²SCAN", "relaxed_by": "our DFT code", "cell": {"a": 5.679}, "sites": [["Al", "4a", 0, 0, 0], ["As", "4c", 0.25, 0.25, 0.25]], "starting_structure": "a measured one from the Crystallography Open Database"}, "defect_in_r²SCAN": {"supercell_vectors_Å": [[-8.518, 0.0, 8.518], [0.0, 8.518, 8.518], [-8.518, 8.518, 0.0]], "the_16_nearest_atoms_from_the_guest_by_charge_Å": {"+1": [["Al", 1.44, 1.5, 1.45], ["Al", -1.44, 1.5, -1.45], ["Al", 1.42, -1.61, -1.43], ["Al", -1.42, -1.61, 1.43], ["As", -2.78, -0.07, 0.0], ["As", 2.78, -0.07, 0.0], ["As", 0.0, -0.07, 2.8], ["As", 0.0, -0.07, -2.8], ["As", 0.0, 2.93, 0.0], ["As", 0.0, -3.06, 0.0], ["Al", 4.21, 1.37, -1.44], ["Al", -4.21, 1.36, 1.44], ["Al", 1.44, 1.36, -4.22], ["Al", -1.44, 1.36, 4.22], ["Al", -4.21, -1.49, -1.44], ["Al", 4.21, -1.48, 1.44]], "0": [["As", 1.38, -1.25, 1.7], ["As", -1.72, -1.23, -1.4], ["Al", -0.15, -2.55, 0.13], ["As", 1.29, 1.78, -1.34], ["Al", 2.64, 0.25, 0.14], ["Al", -0.18, 0.25, -2.68], ["As", -1.56, 1.67, 1.53], ["Al", -0.13, 0.22, 2.97], ["Al", -3.01, 0.23, 0.1], ["Al", -0.15, 3.13, 0.11], ["As", 1.25, -3.99, -1.28], ["As", 4.07, -1.16, -1.28], ["As", 1.25, -1.16, -4.11], ["As", -1.56, -4.0, 1.54], ["Al", 2.68, -2.59, -2.71], ["As", 4.1, 1.66, 1.54]]}}}, "notes": {"on all the methods": ["Charges from +4 to 0 were calculated, in a supercell of 54 atoms whose images lie 12.0 Å apart. There, at one mean-value k-point, away from Γ, VASP relaxed 118 defect structures with PBEsol, and then, with r²SCAN, the best at each charge that the defect held. A relaxation stops, often at its first step in the second functional, once it is predicted to gain under 4 meV more in the first or 8 meV in the second (16 after its first step), and that gain is counted. One that runs out of steps may have up to 50 meV left. The size correction (after Kumagai and Oba) uses a static permittivity of 10.3. Of the structures in PBEsol, 84 began from random places, at charges of +3, +2, +1 and 0. An earlier best structure at each such charge was also relaxed further in PBEsol, towards a tolerance of 0.2 meV. Where PBEsol left other forms near the best there, the lowest few were relaxed in r²SCAN too. Last, four in PBEsol began from the best structure of a nearby charge. That stage, with its finds carried to nearby charges, lowered the first supercell's own state by 0.17 eV at +3. Since the first supercell's size can decide between close structures, one more of them, at a charge of 0, was relaxed in r²SCAN in a larger one too. No clearly lower state came of that.", "Only its likeliest places and some random ones were calculated, so a lower one may have been missed.", "A guest that takes a host atom's site, and leaves that atom between the others, can count as this defect too, but the search often misses such forms. The values aren't compared with those of the two as separate defects, which may cost less.", "Only the nearest neighbours are listed, so longer bonds may be left out.", "Every value leaves out spin–orbit coupling, which in r²SCAN narrows the host's gap by 0.09 eV (5%).", "The host was relaxed with its symmetry kept. On a coarser k-mesh that both codes took, VASP's gap with the supercell's PAW files differs from our DFT code's in HSE06 by +0.011 eV (+0.5%), and in DD-RSH-CAM by +0.055 eV (+2.5%). The conduction-band bottom is set by our DFT code's gap, so depths below it from VASP's cells would change by as much against VASP's own.", "DD-RSH-CAM's share of exact exchange comes from the electronic permittivity in r²SCAN, and wasn't made self-consistent. Fitted to the screening in the random-phase approximation on r²SCAN's bands, its inverse range is 1.19 Å⁻¹.", "The search can still miss a lower structure. In 91 settled defects of a random sample, twelve further random starting structures at each charge that they held lowered the least energy at some Fermi level by over 0.1 eV in 11, in r²SCAN's first supercell. The median of those falls was 0.4 eV (17% of the gap), and the largest 1.9 eV. Counting unstable charges too, 27 of 424 states fell by over 0.1 eV. This record's search had one more round than was tested there, and how often that still misses a structure wasn't measured.", "At a charge of +3, the search's last stage replaced its earlier state, for a gain of under 0.5 eV. That earlier state could still be the lower in a larger supercell or a hybrid.", "To scale any error here, 0.1 eV is 4.8% of this crystal's gap in HSE06. The tests and other runs of ours that the methods' notes cite mostly used earlier builds of the programs."], "on r²SCAN": ["Aligned by the mean electrostatic potential, HSE06's valence-band top lies 0.24 eV below r²SCAN's, and its conduction-band bottom 0.05 eV above r²SCAN's, whose gap is 1.81 eV with the supercell's settings. Unless it is said below, a deep level stays put while those edges move, so its depth changes by that edge's shift.", "With r²SCAN, VASP also relaxed the states that are stable or nearly so in a larger supercell, of 128 atoms whose images lie 16.1 Å apart, and corrected them likewise. That changed their energies by +0.01 eV at +2, +0.01 eV at +1 and 0.00 eV at 0. The results include those changes, while the structures and the relaxation that follows a capture are the first cell's. Any other charge takes the change of the nearest one that was repeated. Counting from the valence-band top, the first cell alone gave (+1/0) at 0.36 eV.", "At a charge of +1, with one unpaired electron and 48% of the atoms' spin on one Pd, it has 4 Al at 2.54 to 2.58 Å and 6 As at 2.78 to 3.06 Å. At a charge of 0, it has 4 As at 2.53 to 2.75 Å and 5 Al at 2.56 to 3.02 Å.", "From its element at 0 K, whatever else that would form, it costs 0.75 eV less.", "At a charge of +1 the defect can capture an electron from the conduction-band bottom, which frees 1.74 eV. The atoms then rearrange, by 22.0 amu^½ Å in mass-weighted distance, and give 0.31 eV to phonons, so the emission peaks at 1.43 eV. Of that relaxation, 0.04 eV is the correction for the cell's size, mostly for the ions' polarisation beyond it. The motion and its forces are only those within the cell. An atom moves by 1.5 Å or more, even to the nearest copy of the final structure. Any error in HSE06's gap passes into these energies. So this capture's relaxation probably includes a step from one well to another, which one pair of parabolas doesn't describe, and no phonon energy, Huang–Rhys factor, barrier or width is given. This isn't the light of a transition within Pd's own d or f shells, which wasn't calculated. In our tests of an earlier version of this method in GaN, emission peaks were 0.15 to 0.9 eV too low, or 4 to 26% of its gap.", "Where Pd has a partly filled d or f shell, its levels are less sure, since r²SCAN misplaces such a shell. No run was made at a negative charge, since the search stops where PBEsol shows no level of the defect's own for more electrons, so such a state isn't ruled out.", "These numbers aren't settled, and are only for information. With the Fermi level at the valence-band top, the formation energy came out at 3.16 eV at a charge of +4.", "At a charge of +3, where it isn't stable, the last carriers may be the band's own, which only so small a cell holds near the defect. The size correction reaches 1.8 eV in the first supercell, so the energy at a charge of +3 is less sure.", "The chemical potentials rest on energies at 0 K in r²SCAN, by our DFT code, of the elements, the host and any competing phases, each relaxed within its symmetry and searched for lower magnetic states in small cells. Those phases were picked from lists of known and predicted crystals by earlier calculations and learned potentials' estimates, so one may have been missed. Unmeasured cells that seem to be only the host with a little of the guest weren't counted."], "on HSE06": ["Our DFT code then relaxed the perfect cell and six of the defect's structures in HSE06, on the same lattice. The perfect cell's atoms hardly moved. The valence-band top is the perfect cell's highest level, moved by HSE06's step from its k-point to the true top, and the gap of 2.1 eV is HSE06's by our DFT code.", "At each structure's end our DFT code searched for a lower electronic state, with the net spin free. The atoms were held in that search, so it can miss a state that is lower only once they have moved. For the states that count it found none more than 0.03 eV lower.", "With r²SCAN, VASP also relaxed the states that are stable or nearly so in a larger supercell, of 128 atoms whose images lie 16.1 Å apart, and corrected them likewise. That changed their energies by +0.01 eV at +2, +0.01 eV at +1 and 0.00 eV at 0. HSE06 wasn't run in that cell, and its energies at those charges are given the same changes. Any other charge takes the change of the nearest one that was repeated.", "As the Fermi level rises through the gap, the defect's charge goes from +1 to 0. (+1/0) lies 0.24 eV above the valence-band top and 1.85 eV below the conduction-band bottom. No negative state was found to be stable in the gap.", "Counting from the valence-band top, the study from r²SCAN's energies, in the same gap, has (+1/0) at 0.35 eV.", "At a charge of +1, with one unpaired electron and 37% of the atoms' spin on one Pd, it has 4 Al at 2.54 to 2.59 Å and 6 As at 2.78 to 3.05 Å. At a charge of 0, it has 4 As at 2.51 to 2.76 Å and 5 Al at 2.57 to 3.03 Å.", "In HSE06 some of the charge is in a band at a charge of +3, so that state is left out.", "The defect's own relaxation in HSE06 gained 0.03 eV at +4, 0.01 eV at +2, 0.01 eV at +1 and 0.01 eV at 0.", "At a charge of +1 the defect can capture an electron from the conduction-band bottom, which frees 1.85 eV. The atoms then rearrange, by 21.8 amu^½ Å in mass-weighted distance, and give 0.32 eV to phonons, so the emission peaks at 1.53 eV. Of that relaxation, 0.04 eV is the correction for the cell's size, mostly for the ions' polarisation beyond it. The motion and its forces are only those within the cell. An atom moves by 1.5 Å or more, even to the nearest copy of the final structure. Any error in HSE06's gap passes into these energies. So this capture's relaxation probably includes a step from one well to another, which one pair of parabolas doesn't describe, and no phonon energy, Huang–Rhys factor, barrier or width is given. This isn't the light of a transition within Pd's own d or f shells, which wasn't calculated. This hybrid's light, as it's calculated here, wasn't checked against measurement.", "Where Pd has a partly filled d or f shell, its levels are less sure, since its starting structures and spins come from semilocal functionals, and a hybrid too can misplace such a shell. No run was made at a negative charge, since the search stops where PBEsol shows no level of the defect's own for more electrons, so such a state isn't ruled out."], "on DD-RSH-CAM": ["Our DFT code then relaxed the perfect cell and six of the defect's structures in DD-RSH-CAM, on the same lattice. The perfect cell's atoms hardly moved. The valence-band top is the perfect cell's highest level, moved by DD-RSH-CAM's step from its k-point to the true top, and the gap of 2.2 eV is DD-RSH-CAM's by our DFT code. DD-RSH-CAM's share of exact exchange falls from 100% at short range to 12% at long range, which is the inverse of the crystal's electronic permittivity, and is half way between at 0.4 Å.", "At each structure's end our DFT code searched for a lower electronic state, with the net spin free. The atoms were held in that search, so it can miss a state that is lower only once they have moved. For the states that count it found none more than 0.03 eV lower.", "With r²SCAN, VASP also relaxed the states that are stable or nearly so in a larger supercell, of 128 atoms whose images lie 16.1 Å apart, and corrected them likewise. That changed their energies by +0.01 eV at +2, +0.01 eV at +1 and 0.00 eV at 0. DD-RSH-CAM wasn't run in that cell, and its energies at those charges are given the same changes. Any other charge takes the change of the nearest one that was repeated.", "As the Fermi level rises through the gap, the defect's charge goes from +1 to 0. (+1/0) lies 0.38 eV above the valence-band top and 1.85 eV below the conduction-band bottom. No negative state was found to be stable in the gap.", "Counting from the valence-band top, the study from r²SCAN's energies, in HSE06's gap of 2.1 eV, has (+1/0) at 0.35 eV. That puts (+1/0) 1.74 eV below HSE06's conduction-band bottom.", "At a charge of +1, with one unpaired electron and 43% of the atoms' spin on one Pd, it has 4 Al at 2.55 to 2.60 Å and 6 As at 2.78 to 3.04 Å. At a charge of 0, it has 4 As at 2.51 to 2.76 Å and 5 Al at 2.57 to 3.03 Å.", "In DD-RSH-CAM some of the charge is in a band at a charge of +3, so that state is left out.", "The defect's own relaxation in DD-RSH-CAM gained 0.02 eV at +4, 0.01 eV at +2, 0.01 eV at +1 and 0.01 eV at 0.", "At a charge of +1 the defect can capture an electron from the conduction-band bottom, which frees 1.85 eV. The atoms then rearrange, by 21.8 amu^½ Å in mass-weighted distance, and give 0.25 eV to phonons, so the emission peaks at 1.61 eV. Of that relaxation, 0.05 eV is the correction for the cell's size, mostly for the ions' polarisation beyond it. The motion and its forces are only those within the cell. An atom moves by 1.5 Å or more, even to the nearest copy of the final structure. Any error in DD-RSH-CAM's gap passes into these energies. So this capture's relaxation probably includes a step from one well to another, which one pair of parabolas doesn't describe, and no phonon energy, Huang–Rhys factor, barrier or width is given. This isn't the light of a transition within Pd's own d or f shells, which wasn't calculated. This hybrid's light, as it's calculated here, wasn't checked against measurement.", "Where Pd has a partly filled d or f shell, its levels are less sure, since its starting structures and spins come from semilocal functionals, and a hybrid too can misplace such a shell. No run was made at a negative charge, since the search stops where PBEsol shows no level of the defect's own for more electrons, so such a state isn't ruled out."]}, "run_times": ["HSE06 single point, with a search for lower states, in our DFT code (54 atoms): 12 s on one H200.", "HSE06 relaxation, with a search for lower states, in our DFT code (54 atoms): 13 s on one H200.", "HSE06 band edges of the host in our DFT code (2 atoms): 5 s on 16 vCPUs (AMD EPYC).", "HSE06 relaxation, with a search for lower states, in our DFT code, 7 runs (55 atoms): 186 to 641 s each on 8 vCPUs (AMD EPYC, Intel Xeon).", "DD-RSH-CAM single point, with a search for lower states, in our DFT code (54 atoms): 23 s on one H200.", "DD-RSH-CAM relaxation, with a search for lower states, in our DFT code (54 atoms): 17 s on one H200.", "DD-RSH-CAM band edges of the host in our DFT code (2 atoms): 7 s on 16 vCPUs (AMD EPYC).", "DD-RSH-CAM relaxation, with a search for lower states, in our DFT code, 7 runs (55 atoms): 303 to 2,112 s each on 8 vCPUs (AMD EPYC, Intel Xeon).", "HSE06 single point, with a search for lower states, in our DFT code (55 atoms): 79 s on 8 vCPUs (AMD EPYC).", "DD-RSH-CAM single point, with a search for lower states, in our DFT code (55 atoms): 124 s on 8 vCPUs (Intel Xeon).", "HSE06 single point of a reference in our DFT code (1 atoms): 12 s on 8 vCPUs (AMD EPYC).", "r²SCAN single point, with a search for lower states, in our DFT code, 3 runs (54 to 55 atoms): 31 to 117 s each on 8 vCPUs (AMD EPYC, Intel Xeon).", "r²SCAN single point of a reference in our DFT code (1 atoms): 3 s on 8 vCPUs (AMD EPYC).", "G₀W₀ of the host in our DFT code (2 atoms): 13 s on 16 vCPUs (Intel Xeon).", "G₀W₀ of a doped supercell in our DFT code (55 atoms): 40 s on 16 vCPUs (AMD EPYC)."]}